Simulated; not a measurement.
{"formula": "Sn2GeTe3", "space_group": "P-3m1", "property": "a calculation that gave no result", "of": {"calculation": "harmonic phonons", "settings": {"functional": "r2SCAN", "listed": true}}, "method": {"name": "harmonic phonons, for the crystal as relaxed in r²SCAN+rVV10", "program": "dft"}, "notes": ["The remaining notes are on the crystal's structure and ground state.", "The ground state's two gaps alone don't show whether spin–orbit coupling has inverted the bands."], "caution": "Some of these results are doubtful; see the notes after them.", "structure": {"cell": {"a": 4.376, "c": 10.744}, "sites": [["Sn", "2d", "1/3", "2/3", 0.3258], ["Ge", "1a", 0, 0, 0], ["Te", "1b", 0, 0, 0.5], ["Te", "2d", "1/3", "2/3", 0.8475]], "relaxed_in": "r²SCAN+rVV10", "starting_structure": "a calculated one from the Materials Project"}, "ground_state": {"method": "r²SCAN+rVV10", "program": "dft", "energy_above_hull_meV_per_atom": 21, "magnetic_order": "none"}, "notes_on_the_results": {"notes": ["The spectrum isn't settled, since in the runs for the forces the crystal didn't keep the energy or the gap with which it relaxed.", "The remaining notes are on the crystal's structure and ground state.", "Learned potentials relaxed some other structures of this formula and put them higher, and DFT didn't calculate them, so one may still be lower.", "In r²SCAN+rVV10, a gap as narrow as this crystal's is often half the real one, or less."]}, "run_times": {"this_calculation": ["r²SCAN+rVV10 single point (6 atoms, 400 k-points): 13 s on 4 vCPUs (AMD EPYC)."]}}